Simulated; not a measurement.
{"formula": "C4H7ClN2Na2O4S", "space_group": "Imma", "property": "Seebeck coefficient against doping and temperature", "of": {"carriers": "holes"}, "method": {"name": "Boltzmann equation at a constant relaxation time, on HSE06's bands with spin–orbit coupling, as our own script fitted them to its levels and r²SCAN's", "program": "The DFT code and BoltzTraP2 26.3.1", "known_error": "In our only tests with gaps over 1 eV in r²SCAN, on three oxides and TiCoSb, whose gaps reach 2.2 eV, it fell short of all 14 measured coefficients, typically by a third. Our checks add no k-points between the lines that a note describes, so a value can occasionally be off by several times what they show, above all where many bands cross near an edge, as in a supercell."}, "notes": ["Each mass is that of one parabolic band with as many holes and the same conductivity or Seebeck coefficient.", "While one sign of carrier conducts, the coefficient depends on how the relaxation time changes with energy, and not on its length. The second set of values has scattering in proportion to the density of states, which in doped crystals missed measurements by more, nearly always falling short, and sometimes had the wrong sign.", "The highest power factor is sought among the dopings of 10¹⁷ to 10²¹ per cm³ that give the coefficient the carriers' own sign, and leave the Fermi level within 0.5 eV of the gap.", "Doping only moves the Fermi level in the static crystal's bands, which is crude at 10²¹ per cm³. Phonon drag and polarons are left out, and whether the crystal can be so doped or so heated isn't calculated.", "The remaining notes are on the crystal's structure and ground state.", "The gap in r²SCAN+rVV10 is typically 20 to 30% too narrow, by our tests."], "caution": "Some of these results are doubtful; see the notes after them.", "values": {"net_doping_per_cm3": [1e+18, 1e+19, 1e+20, 1e+21], "seebeck_coefficient_microvolt_per_K": {"300 K": [655, 457, 258, 66], "600 K": [704, 506, 307, 106], "900 K": [729, 531, 332, 129]}, "seebeck_coefficient_with_scattering_by_density_of_states_microvolt_per_K": {"300 K": [654, 456, 260, 92], "600 K": [729, 530, 333, 141], "900 K": [760, 561, 363, 161]}, "seebeck_coefficient_by_axis_microvolt_per_K": {"a": {"300 K": [664, 466, 268, 74], "600 K": [712, 514, 315, 112], "900 K": [735, 536, 337, 132]}, "b": {"300 K": [null, null, null, null], "600 K": [null, null, null, null], "900 K": [null, null, null, null]}, "c": {"300 K": [611, 412, 210, -38], "600 K": [633, 434, 232, -8], "900 K": [659, 460, 260, 61]}}, "conductivity_over_relaxation_time_1e18_per_ohm_m_s": {"300 K": [0.0088, 0.088, 0.86, 7.2], "600 K": [0.0075, 0.075, 0.74, 6.6], "900 K": [0.0069, 0.069, 0.68, 6.2]}, "conductivity_over_relaxation_time_by_axis_1e18_per_ohm_m_s": {"a": {"300 K": [0.022, 0.22, 2.2, 20], "600 K": [0.02, 0.2, 2.0, 19], "900 K": [0.019, 0.19, 1.9, 18]}, "b": {"300 K": [null, null, null, null], "600 K": [null, null, null, null], "900 K": [null, null, null, null]}, "c": {"300 K": [0.0045, 0.044, 0.42, 1.5], "600 K": [0.0024, 0.024, 0.22, 0.98], "900 K": [0.0016, 0.015, 0.15, 0.77]}}, "fermi_level_below_the_valence_band_top_eV": {"300 K": [-0.15, -0.09, -0.02, 0.08], "600 K": [-0.33, -0.21, -0.09, 0.07], "900 K": [-0.53, -0.35, -0.17, 0.06]}, "conductivity_mass_in_electron_masses": {"300 K": [3.2, 3.2, 3.3, 3.9], "600 K": [3.7, 3.7, 3.8, 4.3], "900 K": [4.1, 4.1, 4.1, 4.5]}, "seebeck_mass_in_electron_masses": {"300 K": [3.5, 3.5, 3.4, 2.2], "600 K": [2.6, 2.6, 2.5, 1.9], "900 K": [2.1, 2.1, 2.0, 1.6]}, "highest_power_factor_over_relaxation_time_1e10_W_per_m_K2_s": {"300 K": 6.8, "600 K": 9.9, "900 K": 12}, "doping_at_that_power_factor_per_cm3": {"300 K": 3e+20, "600 K": 4e+20, "900 K": 5e+20}, "seebeck_coefficient_at_that_power_factor_microvolt_per_K": {"300 K": 177, "600 K": 186, "900 K": 187}, "gap_of_these_bands_eV": 3.85}, "structure": {"cell": {"a": 6.419, "b": 16.696, "c": 8.745}, "sites": [["Na", "8g", 0.25, 0.0061, 0.25], ["C", "4e", 0, 0.25, 0.0371], ["C", "4e", 0, 0.25, 0.3585], ["C", "8h", 0, 0.1773, 0.279], ["O", "8h", 0, 0.0812, 0.6475], ["O", "8h", 0, 0.1078, 0.3363], ["N", "8h", 0, 0.1816, 0.1198], ["H", "4e", 0, 0.25, 0.4821], ["H", "8h", 0, 0.0964, 0.539], ["H", "8h", 0, 0.1307, 0.7064], ["H", "8h", 0, 0.1284, 0.0616], ["S", "4e", 0, 0.25, 0.8459], ["Cl", "4a", 0, 0, 0]], "relaxed_in": "r²SCAN+rVV10", "starting_structure": "a measured one from the Crystallography Open Database"}, "ground_state": {"method": "r²SCAN+rVV10", "program": "dft", "energy_above_hull_meV_per_atom": 73, "magnetic_order": "none"}, "notes_on_the_results": {"notes": ["The bands are r²SCAN's, corrected by a fit to HSE06's own levels at 34 k-points. Near the edges the fit misses a point that is left out of it by about 2 meV, on average.", "The bands have a gap of 3.85 eV, against a gap of 3.15 eV in r²SCAN with spin–orbit coupling.", "Within 0.3 eV of their top, the valence bands have maxima at the zone-boundary point k = (0, 1, 0) (one valley). Here k is in the reciprocal axes of the conventional cell. Valleys with a barrier of under 15 meV between them count as one. Where two bands cross, the interpolation can make the crossing look like a valley.", "The sums count the calculated bands' states within 1.2 eV of the band edges, with BoltzTraP2's limit on the Fermi function's argument (fd._FD_XMAX) set to 60. For the second set, our script finds the mean squared velocity at each energy in bins of 0.005 meV, on up to eight randomly shifted k-meshes.", "BoltzTraP2 interpolated the bands from 164 k-points that symmetry leaves distinct, and misses further points near the edges by about 1 meV. The crystal's lattice planes lie up to 8.3 Å apart, so each k-point near a band edge was put on a line of 16 across the zone, at right angles to those planes. As a check, the sums were repeated with lines of half as many, and with a Fourier series that is smoother from one line to the next, each time with other random shifts. That changes the given tables of Seebeck coefficients and conductivities by 5% or less, with a coefficient's size taken as at least 86 μV/K and at most 500. The values along an axis are null wherever it conducts under 2% as well as the best, since the fit's errors of a few meV can exceed the bands' own dispersion along it.", "The values without an axis are for grains of all orientations side by side. It can conduct under 5% as well along b and along c as it does at best, so the coefficient there is of little use."]}, "run_times": {"this_property": ["r²SCAN single point (42 atoms, 24 k-points): 13 s on 4 vCPUs (AMD EPYC).", "r²SCAN single point (42 atoms, 96 k-points): 10 s on 16 vCPUs (AMD EPYC).", "r²SCAN single point with band energies (42 atoms, 24 k-points, bands at 46 k-points): 16 s on 16 vCPUs (AMD EPYC).", "r²SCAN single point with band energies (42 atoms, 24 k-points, bands at 4 k-points): 13 s on 4 vCPUs (AMD EPYC).", "r²SCAN+SOC single point with band energies, 3 runs (42 atoms, 24 k-points): from 16 s (bands at 4 k-points) to 1.9 min (bands at 80 k-points) on 16 vCPUs, summing to 2.8 min.", "Gaussian-process model of a hybrid's correction to the bands, 3 runs: 1 s each on 4 vCPUs (AMD EPYC), summing to 3 s.", "HSE06+SOC single point with band energies, 3 runs (42 atoms, 9 k-points, light settings): from 1.9 min (bands at 12 k-points) to 3.0 min (bands at 9 k-points) on 32 vCPUs (Intel Xeon), summing to 7.1 min.", "r²SCAN+SOC single point with band energies, 2 runs (42 atoms, 24 k-points, bands at 48 k-points): 1.8 to 2.3 min each on 16 vCPUs (Intel Xeon).", "BoltzTraP2, band interpolation and Boltzmann transport, 3 runs (42 atoms, 9 bands): from 9 s (86 irreducible k-points) to 10 s (164 irreducible k-points) on 4 vCPUs (AMD EPYC), summing to 29 s.", "BoltzTraP2, band interpolation and search for valleys (42 atoms, 9 bands, 74 irreducible k-points): 2 s on 4 vCPUs (AMD EPYC).", "Together these used 5.8 vCPU-hours."]}}